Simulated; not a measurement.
{"formula": "MgCN2", "space_group": "P6_3/mmc", "property": "point defect", "of": {"defect": "N vacancy"}, "method": {"name": "r²SCAN supercell at one k-point, searched from several starting structures in PBEsol, corrected for its size, and set against HSE06's band edges", "program": "VASP 6.6.1, with our DFT code for the band edges and the permittivity, and pydefect 0.10.1 for the correction", "known_error": "Seven anion vacancies' levels were 0.6 eV from measured ones on average; formation energies were 0.5 eV off for Schottky and Frenkel pairs, nearly all in halides, and a like calculation of neutral oxygen vacancies was 0.8 eV off."}, "notes": ["Charges from +3 to −3 were calculated, in a supercell of 72 atoms whose images lie 9.8 Å apart. There, at one mean-value k-point, away from Γ, VASP relaxed twelve defect structures with PBEsol, and then, with r²SCAN, the best at each charge that the defect held. A relaxation stops, often at its first step in the second functional, once it is predicted to gain under 4 meV more in the first or 8 meV in the second, and that gain is counted. One that runs out of steps may have up to 50 meV left. The size correction (after Kumagai and Oba) uses a static permittivity of 6.0 to 12.1 by axis.", "The remaining notes are on the crystal's structure and ground state.", "The gap in r²SCAN is typically 20 to 30% too narrow, by our tests."], "caution": "Some of these results are doubtful; see the notes after them.", "values": {"host_band_gap_eV": 4.97, "stable_charges": [1, 0, -1, -2], "transition_levels": [{"charges": "+1/0", "above_valence_band_eV": 3.97, "below_conduction_band_eV": 1.0}, {"charges": "0/-1", "above_valence_band_eV": 4.45, "below_conduction_band_eV": 0.52}, {"charges": "-1/-2", "above_valence_band_eV": 4.64, "below_conduction_band_eV": 0.33}], "formation_energy_with_fermi_level_at_valence_band_top_eV": {"+1": -1.04, "0": 2.92, "-1": 7.38, "-2": 12.02, "-3": 17.28}, "formation_energy_with_fermi_level_in_mid_gap_eV": 1.44, "growth_for_these_energies": {"favours_the_defect": "most", "chemical_potentials_from_elements_at_0_K_eV": {"N": -1.11}, "in_equilibrium_with": ["elemental C", "solid Mg₃N₂ from the Materials Project"]}, "opposite_growth": {"chemical_potentials_from_elements_at_0_K_eV": {"N": -1.03}, "in_equilibrium_with": ["N₂ gas at 1000 K and 1 bar"], "adds_to_formation_energy_eV": 0.08}, "unpaired_electrons": {"+1": 0, "0": 1, "-1": 0, "-2": 1}, "capture_of_a_carrier": {"charge_before": 0, "captures": "hole", "zero_phonon_line_eV": 3.97, "relaxation_energy_eV": 1.34, "mean_phonon_energy_meV": 109, "huang_rhys_factor": 12.2, "classical_barrier_to_nonradiative_capture_eV": 1.29, "emission_peak_if_radiative_eV": 2.63, "emission_width_at_300_K_eV": 0.91}}, "structure": {"cell": {"a": 3.263, "c": 9.421}, "sites": [["Mg", "2a", 0, 0, 0], ["C", "2c", "1/3", "2/3", 0.25], ["N", "4f", "1/3", "2/3", 0.1202]], "relaxed_in": "r²SCAN", "starting_structure": "a calculated one from the Alexandria database"}, "ground_state": {"method": "r²SCAN", "program": "our DFT code", "energy_above_hull_meV_per_atom": 0, "magnetic_order": "none"}, "notes_on_the_results": {"notes": ["Aligned by the mean electrostatic potential, HSE06's valence-band top lies 0.53 eV below r²SCAN's, and its conduction-band bottom 0.26 eV above r²SCAN's, whose gap is 4.18 eV with the supercell's settings. Unless it is said below, a deep level stays put while those edges move, so its depth changes by that edge's shift.", "At a charge of +1, its nearest C (at first 1.22 Å away) moves about 0.4 Å inwards. At a charge of 0, with one unpaired electron and 66% of the atoms' spin on one C and one N, its nearest C (at first 1.22 Å away) moves about 0.25 Å inwards. At a charge of −1, its nearest C (at first 1.22 Å away) moves about 0.2 Å outwards. At a charge of −2, with one unpaired electron and 60% of the atoms' spin on one C and one N, its nearest C (at first 1.22 Å away) moves about 0.25 Å outwards.", "At a charge of −3 it or the atoms near it can rearrange, but the best such structure that was found misses being stable by 0.29 eV where it comes nearest: one C atom nearby moves 1.2 Å, and then has 1 N at 1.45 Å and 2 C at 1.65 Å, while 2 other C atoms move 0.7 Å towards the site.", "At a charge of 0 the defect can capture a hole from the valence-band top, which frees 3.97 eV. The atoms then move, by 2.6 amu^½ Å in mass-weighted distance, and give 1.34 eV to phonons, so the emission peaks at 2.63 eV. Of that relaxation, 0.46 eV is the correction for the cell's size, mostly for the ions' polarisation beyond it. The motion and its forces are only those within the cell. By the forces that set off that motion, the phonons' mean energy is 109 meV, and so the Huang–Rhys factor is 12. That makes the band 0.90 eV wide at half its height in the cold, and 0.91 eV at 300 K. The two states' parabolas cross 1.3 eV up, which is the classical barrier to capture without light. Any error in HSE06's gap passes into these energies. Stiff modes rule the phonons' mean energy, so the Huang–Rhys factor is a lower bound. The hole is taken from its band's edge, though by this method it first traps itself in this crystal, by perhaps 0.22 eV, which would lower the zero-phonon line by as much. In our tests in GaN, this method's emission peaks were 0.15 to 0.9 eV too low.", "N₂ is taken as no richer than at 1000 K and 1 bar, and all else is at 0 K. With the Fermi level less than 1.04 eV above the valence-band top its energy is below zero, so it would form until it had pushed the Fermi level back.", "The size correction reaches 2.5 eV, so the energy at a charge of −3 is less sure. By this method, the last electron at a charge of −1 and −2 is bound hardly more deeply, if at all, than one that traps itself in the perfect crystal, which gains 0.70 eV with its self-interaction avoided. So it may belong or pass to the host, and those charges may not be stable. The charge −1 is stable by only 0.09 eV, which is within this method's error, so it may not be stable at all. Only the nearest neighbours are listed, so longer bonds may be left out. HSE06 often makes so wide a gap too narrow, by a few tenths of an eV or, in the widest, by over 2 eV, so levels may lie further from one edge or both than is given, and one just inside the true gap may be missed. The edges' error also passes into the formation energies of charged states, and of those with a shallow or localised carrier.", "Another form of this crystal is 1 meV per atom lower, so this one may be unstable to a distortion that this supercell can't hold."]}, "run_times": {"this_property": ["Our DFT code, r²SCAN single point (8 atoms, 147 k-points): 5 s on 4 vCPUs (AMD EPYC).", "Our DFT code, HSE06 single point (8 atoms, 72 k-points): 5 s on 16 vCPUs (Intel Xeon).", "Our DFT code, r²SCAN single point with band energies (8 atoms, 243 k-points, bands at 4 k-points): 3 s on 4 vCPUs (AMD EPYC).", "Our DFT code, r²SCAN DFPT Γ-point phonons, permittivity and Born charges with their ground state (8 atoms, 147 k-points, further k-points of its own for the field's response): 25 s on 4 vCPUs (AMD EPYC).", "pydefect, finite-size charge corrections, 15 runs: 2 to 4 s each on 4 vCPUs (AMD EPYC), summing to 47 s.", "Its runs, timed or not, include those on the perfect crystal, and any on an element, but not those behind its hull of competing phases."]}}